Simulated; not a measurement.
{"material": "amorphous SiO₂/largely crystalline HfO₂ with an oxide layer of 50% Dy and 50% Sn", "family": "dipole layers between amorphous silica and largely crystalline hafnia", "design": {"dopant": "Sn", "codopant": "Dy", "share": 50}, "added_cations_1e14_per_cm2": {"Dy": 3.63, "Sn": 3.63}, "method": "Learned potentials made this structure. NEP89 quenched the two films, and PET-MAD relaxed them, and then, with every mass set to 25 u, melted the middle of the stack at 5000 K, held it at 3200 K for 4.5 ps, cooled it to 1400 K in 9 ps and then to 100 K, and relaxed it. r²SCAN in our DFT code at 500 eV (PAW, Γ point, dipole correction) then relaxed it for up to 12 steps, towards 0.12 eV/Å. Atoms tagged 0 stayed where the potentials put them, and those tagged 2 moved as one body. The undoped stacks' and crystalline oxides' values were calculated beforehand in our DFT code, with the same PAW files. A threshold shift is the vacuum step of a blank, which is the same stack with a layer of HfO₂, less this stack's. The learned potential is poor for open 4f shells, so it melted Y in place of Dy, and only the DFT relaxation tells the two apart. There Dy is trivalent, with its 4f electrons held in the core, so their levels are left out of the gap.", "check_against_measurements": "This method missed its check: for six elements, differences between mean shifts were 0.32 V off, where 0.25 was allowed and predicting no change gives 0.44. That supports a large change's direction, and not its size. The other quantities are unchecked. Measured with Dy alone, in other stacks: about −0.25 V from a 1 nm cap, of which an unknown share reached the interface (Van Elshocht et al., Journal of Vacuum Science and Technology B 27, 209, 2009). No measured shift was compared for Sn.", "limits": "There is no silicon channel, gate metal or fixed charge, and the layer was put at the interface by hand. The potentials have no explicit long-range electrostatics. PET-MAD's energies favour large dipoles more than r²SCAN's do, so it probably exaggerates differences between layers. The slab's free faces can set its gap. The melt's height is fixed by an assumed volume for each oxide, which the added thickness mostly repeats.", "note": "This is one small glass. Its step scatters from glass to glass by 0.6 to 1.2 V, depending on the layer, so only the mean of many is a prediction. A state's shares are as our DFT code divides it among the atoms, and another division would give other shares.", "caution": "Some of these results are doubtful; see the notes after them.", "zero_of_the_shifts": "The blank only adds HfO₂ to HfO₂, which should shift nothing, yet its vacuum step lies 0.26 ± 0.05 V from that of the stack with no layer, for an unknown cause. So the zero of these shifts is unsure by about that much, and those from the blank were mostly more negative than the measured ones. This layer's mean shift is negative from the blank and positive from the stack with no layer, so the calculation doesn't show which way it moves a threshold.", "threshold_shift_of_all_cells_V": {"mean": -0.231, "standard_error": 0.069, "cells": 121, "mean_from_the_stack_with_no_layer": 0.03}, "left_out_of_the_mean_because": "the gap was under 0.2 eV", "r2SCAN": {"vacuum_step_hafnia_less_silica_eV": -0.592, "slab_gap_eV": 0.02, "highest_filled_state_shares": {"Si": 0.0, "O": 0.94, "Hf": 0.04, "Dy": 0.0, "Sn": 0.02}, "lowest_empty_state_shares": {"Si": 0.02, "O": 0.65, "Hf": 0.01, "Dy": 0.0, "Sn": 0.32}, "threshold_shift_V": -1.713, "largest_force_left_eV_per_angstrom": 0.094, "dopants": {"Dy": {"effective_coordination_number": 6.08, "oxygen_bond_angstrom": 2.28, "share_of_its_oxygens_on_Si": 0.39, "share_of_its_oxygens_on_Hf": 0.61}, "Sn": {"effective_coordination_number": 4.53, "oxygen_bond_angstrom": 2.038, "share_of_its_oxygens_on_Si": 0.61, "share_of_its_oxygens_on_Hf": 0.39}}, "Si_O_Si_bridges": 39, "oxygens_on_one_Si": 18, "O_O_bonds": 0}, "structure_from_the_learned_potentials": {"cell_angstrom": [10.5, 10.5, 29.0], "elements": "Si O Si Si Si O O Si O O Si O O O O O Si O Si O O O O Si O Si Si O O O O Si O O O Si Si Si O O O Si Si Si Si O Si O O O O O O Si O O Si O O O O O O O O O Si O O Si O O Hf Hf O O O O Hf O Hf O O O O O O O Hf O O O O Hf Hf O O O Hf Hf O O Hf Hf O O O Hf O O O O O O O Hf Hf O Hf O O O O O O O O Hf O Hf O Hf Hf O O Hf O Hf O Hf O Hf Hf O O O O O O Dy Dy O O Dy Sn O Sn O O O Sn O O Sn Dy O", "tags": "0001010000011000011101010110001101000011101101101010110000110100111010112122212111221112112122221221222122112211222122111122111212112112212211111111111111111111111111", "positions_angstrom": [[4.517, 4.554, 6.038], [3.075, 4.313, 6.732], [4.161, 9.939, 6.056], [6.173, 9.208, 11.893], [8.043, 7.101, 6.121], [4.223, 0.667, 10.076], [4.951, 3.144, 5.382], [3.866, 0.668, 8.536], [1.1, 3.578, 8.398], [8.564, 9.489, 8.487], [5.426, 1.963, 6.399], [8.957, 0.746, 10.647], [7.839, 2.632, 12.18], [9.339, 2.092, 8.127], [1.422, 2.11, 6.291], [8.844, 5.83, 5.525], [1.598, 0.598, 6.872], [5.66, 6.353, 15.203], [4.369, 0.737, 11.7], [7.396, 9.094, 10.819], [9.036, 8.365, 6.183], [4.005, 4.276, 10.297], [6.899, 2.22, 6.964], [7.26, 5.766, 15.34], [2.257, 0.732, 8.35], [4.97, 5.532, 10.72], [8.732, 9.715, 10.122], [7.51, 6.721, 7.619], [4.508, 1.939, 7.753], [8.569, 0.456, 6.23], [1.894, 8.209, 11.612], [0.348, 8.58, 12.003], [5.689, 4.797, 7.145], [4.093, 4.469, 12.947], [2.621, 10.382, 5.836], [6.006, 6.187, 7.918], [9.541, 4.578, 6.24], [8.461, 1.982, 6.745], [3.86, 6.516, 11.372], [5.699, 6.21, 9.462], [10.049, 8.888, 10.618], [9.264, 9.726, 7.02], [3.522, 3.614, 11.701], [2.04, 7.519, 16.378], [1.624, 3.633, 6.845], [10.368, 2.112, 12.592], [9.194, 2.147, 11.452], [5.227, 0.574, 5.584], [3.567, 8.084, 13.586], [0.638, 4.596, 5.981], [1.964, 3.307, 11.702], [5.017, 7.252, 7.197], [3.424, 0.97, 15.596], [3.481, 7.958, 11.952], [9.304, 4.631, 7.874], [4.519, 5.859, 5.047], [5.155, 7.275, 5.57], [0.322, 10.137, 7.064], [0.261, 9.679, 13.184], [4.69, 8.821, 11.257], [6.736, 7.377, 5.186], [6.19, 5.003, 11.618], [4.384, 8.617, 5.149], [4.37, 9.854, 7.695], [9.37, 0.182, 18.036], [9.677, 3.307, 10.335], [0.923, 3.333, 12.99], [8.979, 3.137, 5.723], [9.957, 7.422, 12.836], [10.008, 3.449, 8.759], [4.586, 2.364, 11.932], [0.078, 4.688, 13.068], [3.65, 2.95, 22.432], [0.221, 3.844, 18.523], [8.894, 1.539, 21.947], [3.653, 1.578, 23.907], [1.903, 4.068, 22.13], [9.294, 5.188, 18.776], [0.152, 2.953, 22.428], [5.526, 8.185, 18.131], [3.746, 9.263, 18.517], [3.57, 3.364, 16.657], [5.399, 1.539, 21.946], [3.648, 6.838, 23.878], [1.824, 4.904, 18.887], [0.153, 2.706, 20.243], [4.987, 0.325, 17.986], [1.906, 9.324, 22.118], [5.488, 6.949, 19.732], [3.747, 0.19, 20.097], [7.151, 4.398, 23.951], [8.889, 8.1, 18.179], [3.648, 4.396, 23.953], [0.154, 8.208, 22.399], [5.399, 5.546, 23.516], [8.899, 4.065, 22.136], [10.461, 7.935, 20.282], [3.657, 9.634, 23.937], [8.904, 0.283, 23.524], [0.142, 9.117, 18.685], [5.399, 4.066, 22.141], [0.153, 4.398, 23.945], [7.154, 8.204, 22.403], [6.252, 3.534, 12.996], [0.15, 6.838, 23.87], [5.396, 6.793, 21.924], [1.504, 7.755, 17.867], [8.894, 1.288, 19.789], [5.408, 9.322, 22.121], [1.903, 6.798, 21.92], [0.208, 3.259, 16.58], [4.785, 5.405, 18.684], [7.148, 1.58, 23.908], [0.155, 9.635, 23.937], [0.153, 1.579, 23.898], [5.469, 1.381, 19.764], [3.655, 8.205, 22.4], [7.148, 6.838, 23.879], [3.494, 3.963, 18.636], [8.687, 9.818, 15.55], [7.152, 0.264, 19.573], [5.512, 3.025, 14.776], [8.895, 6.794, 21.921], [7.158, 9.635, 23.942], [7.162, 8.03, 20.338], [3.811, 8.046, 20.158], [1.917, 10.171, 18.401], [1.902, 5.546, 23.509], [8.789, 2.693, 18.29], [7.148, 2.952, 22.434], [7.519, 4.842, 13.992], [5.238, 1.646, 16.328], [8.901, 5.546, 23.511], [7.153, 1.308, 16.509], [7.15, 2.747, 20.306], [5.406, 0.284, 23.525], [1.907, 1.541, 21.945], [1.912, 1.112, 19.887], [8.903, 9.323, 22.119], [1.906, 0.284, 23.523], [7.083, 5.569, 19.822], [8.766, 6.872, 19.766], [7.267, 4.071, 18.539], [8.318, 6.975, 15.271], [1.905, 3.184, 14.286], [0.738, 0.726, 15.545], [1.923, 2.3, 18.265], [3.142, 0.235, 12.558], [0.958, 8.193, 15.322], [2.206, 10.028, 14.417], [7.23, 9.652, 17.48], [3.69, 2.772, 20.266], [5.873, 0.283, 12.182], [3.823, 4.766, 15.03], [5.155, 8.282, 14.854], [2.455, 6.054, 15.946], [8.958, 5.561, 12.202], [3.369, 8.552, 16.224], [0.128, 0.12, 20.187], [5.791, 9.905, 15.637], [9.587, 8.405, 14.636], [6.438, 8.332, 13.209], [7.258, 4.882, 16.684], [1.902, 2.224, 16.137], [9.262, 1.455, 16.242], [5.568, 2.803, 18.205]]}, "structure_after_r2SCAN": {"cell_angstrom": [10.5, 10.5, 29.0], "elements": "Si O Si Si Si O O Si O O Si O O O O O Si O Si O O O O Si O Si Si O O O O Si O O O Si Si Si O O O Si Si Si Si O Si O O O O O O Si O O Si O O O O O O O O O Si O O Si O O Hf Hf O O O O Hf O Hf O O O O O O O Hf O O O O Hf Hf O O O Hf Hf O O Hf Hf O O O Hf O O O O O O O Hf Hf O Hf O O O O O O O O Hf O Hf O Hf Hf O O Hf O Hf O Hf O Hf Hf O O O O O O Dy Dy O O Dy Sn O Sn O O O Sn O O Sn Dy O", "tags": "0001010000011000011101010110001101000011101101101010110000110100111010112122212111221112112122221221222122112211222122111122111212112112212211111111111111111111111111", "positions_angstrom": [[4.517, 4.554, 6.038], [3.075, 4.313, 6.732], [4.161, 9.939, 6.056], [6.207, 9.092, 11.838], [8.043, 7.101, 6.121], [4.262, 0.624, 10.063], [4.951, 3.144, 5.382], [3.866, 0.668, 8.536], [1.1, 3.578, 8.398], [8.564, 9.489, 8.487], [5.426, 1.963, 6.399], [9.04, 0.676, 10.611], [7.943, 2.529, 12.17], [9.339, 2.092, 8.127], [1.422, 2.11, 6.291], [8.844, 5.83, 5.525], [1.598, 0.598, 6.872], [5.774, 6.238, 15.106], [4.384, 0.605, 11.675], [7.451, 9.033, 10.8], [9.036, 8.365, 6.183], [4.27, 4.147, 10.282], [6.899, 2.22, 6.964], [7.349, 5.657, 15.29], [2.257, 0.732, 8.35], [5.153, 5.455, 10.735], [8.779, 9.651, 10.098], [7.51, 6.721, 7.619], [4.508, 1.939, 7.753], [8.569, 0.456, 6.23], [1.938, 8.011, 11.507], [0.401, 8.395, 11.899], [5.689, 4.797, 7.145], [4.28, 4.384, 12.871], [2.621, 10.382, 5.836], [6.006, 6.187, 7.918], [9.541, 4.578, 6.24], [8.461, 1.982, 6.745], [3.972, 6.386, 11.34], [5.809, 6.189, 9.482], [10.094, 8.792, 10.555], [9.264, 9.726, 7.02], [3.641, 3.536, 11.647], [2.186, 7.416, 16.316], [1.624, 3.633, 6.845], [10.514, 2.007, 12.468], [9.281, 2.069, 11.395], [5.227, 0.574, 5.584], [3.63, 7.968, 13.491], [0.638, 4.596, 5.981], [2.062, 3.353, 11.6], [5.017, 7.252, 7.197], [3.501, 0.887, 15.455], [3.539, 7.833, 11.867], [9.304, 4.631, 7.874], [4.519, 5.859, 5.047], [5.155, 7.275, 5.57], [0.322, 10.137, 7.064], [0.331, 9.435, 13.139], [4.728, 8.727, 11.162], [6.736, 7.377, 5.186], [6.426, 4.975, 11.638], [4.384, 8.617, 5.149], [4.37, 9.854, 7.695], [9.446, 0.069, 17.929], [9.678, 3.308, 10.339], [1.029, 3.236, 12.887], [8.979, 3.137, 5.723], [9.947, 7.245, 12.718], [10.008, 3.449, 8.759], [4.608, 2.226, 11.959], [0.102, 4.559, 13.043], [3.737, 2.858, 22.294], [0.296, 3.758, 18.376], [8.98, 1.447, 21.808], [3.739, 1.486, 23.768], [1.99, 3.976, 21.991], [9.364, 5.084, 18.66], [0.238, 2.862, 22.289], [5.555, 8.065, 17.985], [3.756, 9.12, 18.433], [3.663, 3.252, 16.522], [5.486, 1.448, 21.808], [3.735, 6.746, 23.739], [1.902, 4.829, 18.704], [0.241, 2.612, 20.098], [5.038, 0.195, 17.872], [1.992, 9.233, 21.98], [5.577, 6.841, 19.604], [3.798, 0.072, 19.976], [7.238, 4.307, 23.812], [9.032, 7.988, 18.011], [3.734, 4.304, 23.814], [0.241, 8.116, 22.26], [5.486, 5.454, 23.378], [8.986, 3.973, 21.997], [10.567, 7.839, 20.137], [3.743, 9.542, 23.798], [8.99, 0.192, 23.386], [0.256, 9.041, 18.57], [5.485, 3.974, 22.002], [0.24, 4.306, 23.806], [7.24, 8.113, 22.264], [6.288, 3.34, 12.938], [0.237, 6.746, 23.732], [5.483, 6.701, 21.786], [1.849, 7.729, 17.853], [8.982, 1.196, 19.673], [5.495, 9.231, 21.983], [1.99, 6.706, 21.782], [0.278, 3.172, 16.419], [4.907, 5.266, 18.56], [7.235, 1.488, 23.769], [0.242, 9.544, 23.798], [0.239, 1.487, 23.759], [5.52, 1.26, 19.649], [3.742, 8.114, 22.261], [7.235, 6.746, 23.74], [3.567, 3.865, 18.505], [8.71, 9.706, 15.444], [7.228, 0.181, 19.438], [5.669, 2.949, 14.725], [8.982, 6.702, 21.782], [7.244, 9.543, 23.803], [7.252, 7.951, 20.163], [3.897, 7.925, 20.056], [1.982, 10.154, 18.229], [1.989, 5.454, 23.37], [8.874, 2.586, 18.157], [7.235, 2.86, 22.295], [7.644, 4.685, 13.943], [5.305, 1.499, 16.279], [8.987, 5.454, 23.372], [7.223, 1.157, 16.415], [7.23, 2.652, 20.173], [5.492, 0.192, 23.387], [1.993, 1.45, 21.806], [1.988, 1.044, 19.753], [8.99, 9.231, 21.98], [1.993, 0.192, 23.384], [7.18, 5.485, 19.734], [8.865, 6.784, 19.633], [7.34, 3.967, 18.488], [8.469, 6.794, 15.079], [2.024, 3.12, 14.158], [0.804, 0.638, 15.384], [1.998, 2.238, 18.113], [3.137, 0.084, 12.482], [1.002, 8.072, 15.361], [2.295, 9.888, 14.381], [7.294, 9.533, 17.445], [3.757, 2.667, 20.126], [5.883, 0.156, 12.182], [3.968, 4.684, 14.982], [5.221, 8.169, 14.771], [2.564, 5.956, 15.858], [8.924, 5.424, 12.451], [3.47, 8.472, 16.037], [0.217, 0.018, 20.053], [5.878, 9.799, 15.542], [9.681, 8.319, 14.597], [6.471, 8.175, 13.122], [7.348, 4.777, 16.608], [1.97, 2.13, 16.01], [9.338, 1.344, 16.181], [5.644, 2.673, 18.082]]}, "notes_on_the_results": {"known_limit": "Where our DFT code holds a lanthanide's 4f shell in the core, it uses pslibrary's PAW files with an added f projector. That projector was set by agreement with VASP, so a repeat in VASP isn't wholly independent. "}, "run_times": ["melt and quench of 2 cells with the learned potential PET-MAD, 64 runs (166 atoms): 2,540 to 7,335 s each on 4 vCPUs (AMD EPYC, Intel Xeon).", "r²SCAN relaxation in our DFT code, 127 runs (166 atoms): 110 to 2,167 s each on 16 vCPUs (AMD EPYC, Intel Xeon).", "HSE06 single point in our DFT code, 3 runs (166 atoms): 571 to 743 s each on 16 vCPUs (AMD EPYC)."]}